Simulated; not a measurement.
{"formula": "Ag4ZnF6", "space_group": "P4/mnc", "property": "orbital make-up of the electronic states", "method": {"name": "r²SCAN, with Löwdin's projections of the states", "program": "our DFT code", "known_error": "In our tests on 61 crystals, our DFT code and VASP agreed within 0.05 eV on a centre and 1 point on a share nine times in ten, but another choice of orbitals often changes a share by 10 to 60% of itself, and typically moves a centre by 0.1 eV, or by 0.3 for an early metal's d and 0.7 for a metal's p."}, "notes": ["Our DFT code projects the states on free atoms' orbitals, made orthogonal by Löwdin's method, and our own script averages over energy, so counts and shares are approximate.", "A shell's centre is the mean energy of the middle 80% of its filled states, over all its element's atoms, and its marks are the means around their 10% and 90% points. Its count includes its share of the bonds, so a formally empty shell has one too.", "What a shell has below the lowest energy that is counted, as in the 2s bands of N, O and F, is left out, so its count can be short.", "In our tests against measurement (in arXiv:1505.05245 and arXiv:2007.11150), r²SCAN put the d states of Zn and Cd 1.6 to 3.2 eV too high.", "Energies are from the valence-band top, and states are counted down to −12 eV, or −17 for Zn 3d. A shell may have gaps between its marks, so its centre is a mean and needn't be a level. Weight in a distant band can pull a mark far out, and the centre too.", "The shares of the highest filled and the lowest empty state are means over any states that are degenerate with them. Those within 0.3 eV can differ, since a flatter band nearby can outweigh that state.", "The remaining notes are on the crystal's structure and ground state.", "r²SCAN puts Cu's and Ag's filled d levels too high, so such a compound's gap is typically 1 to 2 eV too narrow, and can close."], "caution": "Some of these results are doubtful; see the notes after them.", "structure": {"cell": {"a": 6.556, "c": 7.083}, "sites": [["Ag", "8g", 0.1509, 0.6509, 0.25], ["Zn", "2a", 0, 0, 0], ["F", "4e", 0, 0, 0.2787], ["F", "8h", 0.1049, 0.2964, 0]], "relaxed_in": "r²SCAN", "starting_structure": "a calculated one from the Alexandria database"}, "values": {"filled_shells": {"Ag 4d": {"electrons_per_atom": 9.9, "centre_eV": -0.99, "lower_mark_eV": -2.8, "upper_mark_eV": -0.2}, "Zn 3d": {"electrons_per_atom": 10.0, "centre_eV": -4.19, "lower_mark_eV": -5.3, "upper_mark_eV": -1.8}, "F 2p": {"electrons_per_atom": 5.7, "centre_eV": -3.51, "lower_mark_eV": -5.2, "upper_mark_eV": -0.9}}, "shares_within_0.3_eV_of_the_valence_band_top_percent": {"Ag 4d": 76, "F 2p": 23}, "shares_within_0.3_eV_of_the_conduction_band_bottom_percent": {"F 2p": 5, "Ag 4d": 5, "the rest": 90}, "shares_of_the_highest_filled_state_percent": {"Ag 4d": 71, "F 2p": 28}, "shares_of_the_lowest_empty_state_percent": {"Ag 4d": 6, "F 2p": 3, "the rest": 92}}, "ground_state": {"method": "r²SCAN", "program": "our DFT code", "energy_above_hull_meV_per_atom": 54, "magnetic_order": "none"}, "notes_on_the_results": {"notes": ["The rest of the states lies in shells that aren't named, such as most elements' outer s, or in no orbital, as between the atoms. At the conduction-band bottom it is so large that the named shells are a poor description. Most metals' empty p shells aren't projected on, so their neighbours' counts and shares take in part of that weight."]}, "run_times": {"this_property": ["Our DFT code, r²SCAN single point with density of states (22 atoms, 4×4×4 k-mesh, 648-point k-mesh for the density of states): 21 s on 16 vCPUs (AMD EPYC)."]}}